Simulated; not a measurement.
{"formula": "SrAgSCl", "space_group": "R-3m", "property": "refractive index and optical absorption", "method": {"name": "r²SCAN+rVV10 by independent particles, moved to HSE06's gap, without excitons, local fields, phonons or spin–orbit coupling", "program": "dft", "known_error": "In our tests on 54 crystals with direct gaps over 1.2 eV, it missed the refractive index measured below the gap by 3% on average, while Abbe numbers were about a quarter too high, and absorption near the edge was often only half the measured."}, "notes": ["Local fields would lower the index and the absorption most for light polarised perpendicular to its layers. In our tests on four layered semiconductors, that index less the one within the layers was 0.2 to 0.6 too high, so a large birefringence may be half the real one, and a small one many times too small or of the wrong sign.", "The onsets share the error of HSE06's gap. In our tests on 80 compounds of Cu or Ag, HSE06 missed the measured gap by 0.35 eV on average, and was usually too narrow.", "The remaining notes are on the crystal's structure and ground state.", "r²SCAN+rVV10 puts Cu's and Ag's filled d levels too high, so such a compound's gap is typically 0.6 to 1.1 eV too narrow, and can close."], "values": {"refractive_index_at_long_wavelengths": 2.1, "electronic_permittivity": 4.4, "refractive_index_at_589_nm": 2.19, "refractive_index_at_589_nm_by_polarisation": {"across c": 2.21, "along c": 2.16}, "birefringence_at_long_wavelengths": 0.031, "birefringence_at_589_nm": 0.049, "abbe_number": 13, "onset_of_direct_absorption_at_1_per_μm_eV": 2.84, "onset_above_band_gap_eV": 0.02, "onset_of_direct_absorption_at_10_per_μm_eV": 4.15, "direct_absorption_at_589_nm_per_μm": 0, "efficiency_of_an_ideal_solar_cell_0.5_μm_thick_by_direct_absorption_percent": 6.5}, "structure": {"cell": {"a": 4.325, "c": 36.793}, "sites": [["Ag", "6c", 0, 0, 0.1895], ["Sr", "6c", 0, 0, 0.4061], ["S", "6c", 0, 0, 0.1177], ["Cl", "6c", 0, 0, 0.2989]], "relaxed_in": "r²SCAN+rVV10", "starting_structure": "a calculated one from the Alexandria database"}, "ground_state": {"method": "r²SCAN+rVV10", "program": "dft", "energy_above_hull_meV_per_atom": 43, "magnetic_order": "none"}, "notes_on_the_results": {"notes": ["Every transition is moved up by 0.70 eV, which makes the least direct gap 2.82 eV, as in HSE06. That is also its band gap.", "The transition across r²SCAN+rVV10's least direct gap, at Γ, is allowed: its Kane energy 2|p|²/m is 2.64 eV, as a mean over polarisations (3.3 across c and 1.3 along c). That is summed over the 3 transitions within about 0.03 eV of the lowest.", "The polarisations' onsets lie close together: their spread, from where one reaches 1 per μm to where all do, is 0.04 eV.", "Up to 10 eV, the mean ε₂, smoothed by 0.1 eV, has peaks of 5.4 at 5.9 eV, 5.8 at 7.1 eV and 5.7 at 8.3 eV.", "Sunlight (AM1.5G) offers 2.9 mA/cm² above the band gap of 2.82 eV, of which a film 500 nm thick on a mirror, with no reflection at its front, absorbs 2.8. With only the radiative loss of a perfect absorber with that gap, a film's efficiency would be 6.5%."]}, "run_times": {"this_property": ["HSE06 single point with band energies (8 atoms, 64 k-points, bands at 2 k-points): 27 s on 16 vCPUs (Intel Xeon).", "r²SCAN+rVV10 single point with independent-particle optics (8 atoms, 100 k-points, 89 bands, k·p interpolation between the k-points): 47 s on 4 vCPUs (Intel Xeon).", "r²SCAN+rVV10 single point with independent-particle optics (8 atoms, 100 k-points, 1 k-point for the optics, 25 empty bands): 27 s on 4 vCPUs (Intel Xeon).", "Together these used 12 vCPU-minutes."]}}